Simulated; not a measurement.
{"formula": "GdSc(BO3)2", "space_group": "R-3", "property": "refractive index and optical absorption", "method": {"name": "r²SCAN by independent particles, moved to HSE06's gap, without excitons, local fields, phonons or spin–orbit coupling", "program": "dft", "known_error": "We have no test on magnets, and in our tests on 54 other crystals with direct gaps over 1.2 eV, it missed the refractive index measured below the gap by 3% on average."}, "notes": ["In a magnet one shift for all transitions is crude, and those within an ion's own shell, which colour many such crystals, are missing. r²SCAN misplaces the f levels of Gd, so the transitions from or to them are unreliable.", "The onsets share the error of HSE06's gap. In our tests on 19 crystals other than halides to which it gave over 6 eV, HSE06 missed the measured gap, mostly an edge of absorption, by 0.65 eV on average, and was usually too narrow.", "Coordinates of k are in the reciprocal axes of the conventional cell.", "The remaining notes are on the crystal's structure and ground state.", "The gap in r²SCAN is typically 20 to 30% too narrow, by our tests.", "r²SCAN can choose the wrong magnetic order, or give one to a crystal that really has none."], "caution": "The crystal's structure or ground state is in some doubt; see the notes after the results.", "values": {"refractive_index_at_long_wavelengths": 1.79, "electronic_permittivity": 3.2, "refractive_index_at_589_nm": 1.81, "refractive_index_at_589_nm_by_polarisation": {"across c": 1.83, "along c": 1.77}, "birefringence_at_long_wavelengths": 0.057, "birefringence_at_589_nm": 0.059, "abbe_number": 58, "onset_of_direct_absorption_at_1_per_μm_eV": 6.57, "onset_above_band_gap_eV": 0.14, "onset_of_direct_absorption_at_10_per_μm_eV": 7.32, "direct_absorption_at_589_nm_per_μm": 0, "efficiency_of_an_ideal_solar_cell_0.5_μm_thick_by_direct_absorption_percent": 0.0}, "structure": {"cell": {"a": 4.898, "c": 16.097}, "sites": [["Gd", "3a", 0, 0, 0], ["Sc", "3b", 0, 0, 0.5], ["B", "6c", 0, 0, 0.2439], ["O", "18f", 0.0252, 0.2929, 0.2454]], "relaxed_in": "r²SCAN", "starting_structure": "a guess, made by putting other elements into another crystal's structure, and relaxing or resizing it with learned potentials"}, "ground_state": {"method": "r²SCAN", "program": "dft", "energy_above_hull_meV_per_atom": 14, "magnetic_order": "ferromagnetic", "kind_of_order_is_decided_in_this_method": false}, "notes_on_the_results": {"notes": ["Every transition is moved up by 1.68 eV, which makes the least direct gap 6.43 eV, as in HSE06. That is also its band gap.", "The transition across r²SCAN's least direct gap, at the zone-boundary point k = (0, 0.5, 1), is forbidden or nearly so: its Kane energy 2|p|²/m is under 0.01 eV. The first transition at that point whose mean Kane energy is 1 eV or more lies 1.61 eV higher.", "The polarisations' onsets lie close together: their spread, from where one reaches 1 per μm to where all do, is 0.02 eV.", "Up to 13 eV, the mean ε₂, smoothed by 0.1 eV, has peaks of 3.5 at 8.5 eV, 3.9 at 10.7 eV and 4.0 at 11.8 eV.", "The remaining notes are on the crystal's structure and ground state.", "The magnetic order is undecided, since the lowest states are too close to rank with confidence.", "The gap depends on the order: in r²SCAN and on the same k-points, another state, with opposed spins and no net moment, has a gap that is 0.08 eV wider."]}, "run_times": {"this_property": ["HSE06 single point with band energies (10 atoms, 4×4×4 k-mesh, bands at 1 k-point, spin-polarised): 14 s on 16 vCPUs (Intel Xeon).", "r²SCAN single point with independent-particle optics (10 atoms, 8×8×8 k-mesh, 83 bands, k·p interpolation between the k-points, spin-polarised): 39 s on 16 vCPUs (Intel Xeon).", "r²SCAN single point with independent-particle optics (10 atoms, 8×8×8 k-mesh, 1 k-point for the optics, 35 empty bands, spin-polarised): 34 s on 16 vCPUs (Intel Xeon).", "Together these used 23 vCPU-minutes."]}}